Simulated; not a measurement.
{"fragment": "TiCpCl3", "formula": "TiC5H5Cl3", "abbreviations": {"Cp": "cyclopentadienyl, C5H5"}, "face": "γ-TiAl(110)", "about": "Part of a network of reactions for the thermal atomic layer deposition of TiAl on itself. The slab was cut from the crystal at rev-vdW-DF2's lattice (a = 2.808, c = 4.064 Å), and is 8.4 Å thick, with its lowest 57% of atoms held and Al outermost. Its indices are those of the usual four-atom cell, whose a is √2 times that one. In rev-vdW-DF2 it had the lowest surface energy, by only 1 to 3%, of 8 endings of 5 low-index faces that aren't polar, each in its smallest cell, at chemical potentials midway between those of the film's equilibria with its two neighbouring solids. In rev-vdW-DF2's tests of this slab with Cl, CO and an adatom, a finer k-mesh than the energies' moved an energy of adsorption by up to 0.02 eV (1.3%), a wider cell (where the site was the same) by 0.02 eV (1.4%), and more held layers by 0.09 eV (6.0%), where the percentages are of those energies' mean size. The film is taken to be this form of the crystal, though it may grow in another, or be amorphous. The clean slab has no moment in rev-vdW-DF2, but r²SCAN+rVV10 has a magnetic state that is 5 meV an atom lower, which isn't used.", "method": "Plane-wave PAW DFT. rev-vdW-DF2 made the structures and vibrations, from starts that learned potentials proposed, and r²SCAN+rVV10, optB88-vdW and RPBE are single points on those structures. optB88-vdW is close kin to rev-vdW-DF2, so their agreement shows little, and RPBE has no dispersion, so it binds large fragments too weakly. A star marks what is adsorbed. Each fragment is alone in its cell on a clean face, where a film that grows is crowded and rough. Energies are electronic, with no zero-point energy unless they say so. The slab is Al48Ti36, with its lowest 48 atoms held, in a cell of 1.37 nm² by 27.5 Å, with a dipole correction. Its k-mesh is 2×2 shifted for structures and 3×3 for energies, which are extrapolated from a Gaussian smearing of 0.2 eV. Each energy had a search for lower electronic states. rev-vdW-DF2's also tested for a magnet, and the other methods have spin only where it found one. Free molecules and solids were relaxed in rev-vdW-DF2 too, in cells and meshes of their own, and each method has one cutoff for them and the slab. Atoms count as bonded within 1.22 times the sum of their covalent radii plus 0.1 Å, and hollows of different stacking aren't told apart. Wavenumbers are with the slab held still, so by the reduced mass the stretch of a bond to one of its atoms is too low, by up to about half where that atom is much the lighter.", "search": "The learned potential PET-MAD relaxed 112 starts, which were made by bringing the free molecule down onto the face, so a form that lies behind a barrier isn't among them. It then tried 96 changes to the lowest. Another learned potential relaxed 144 more starts. DFT relaxed 5 of the proposed structures. Its metal stayed off the slab. ", "known_errors": ["Against 9 binding energies of H, O and small molecules on Ru, Rh and Ir, derived from measurements, the mean absolute error was 0.33 eV (29% of the mean size) in rev-vdW-DF2, 0.49 (43%) in r²SCAN+rVV10, 0.33 (29%) in optB88-vdW and 0.29 (25%) in RPBE. In rev-vdW-DF2, all of them were too strong. RPBE's error is mostly that of NH₃ and two alkanes, which it binds too weakly or not at all. In rev-vdW-DF2, 7 differences between them of over 0.2 eV (0.61 on average) were 25% off, and 100% had the right sign. So rev-vdW-DF2 missed our pass mark (0.2 eV and 25%, with differences under 50% off and 85% right in sign). Trends between faces are barely tested. No measured case had a halogen, a precursor or a large ligand, or was on Mo or a compound.", "In all 26 whole reactions that were checked against tabulated enthalpies (of metal halides, carbonyls and RuO₄), all four methods put the way from the gaseous precursor to the film too far uphill, by a mean 1.6 to 1.9 eV a molecule (47% to 57% of the mean size). Their spread doesn't show this error, and how it's shared among the steps is unknown.", "A random 75 early fragments were searched again, about three times as hard and from another seed. In rev-vdW-DF2 that found a state over 0.1 eV lower (3% of a mean formation energy) in 6 of them, by at most 0.8 eV. The larger ones among them had had about 50 to 65 starts on PET-MAD, where later ones have 112."], "adsorption_energy_eV": {"reaction": "TiCpCl3(g) → TiCpCl3*", "rev-vdW-DF2": -0.93, "optB88-vdW": -1.08, "RPBE": -0.22, "signs": "agree"}, "formation_energy_eV": {"reaction": "Ti(solid) + 5 CH4(g) + 3 HCl(g) → TiCpCl3* + 9 H2(g)", "rev-vdW-DF2": 0.21, "optB88-vdW": -0.18, "RPBE": 1.88, "signs": "differ"}, "desorption": {"about": "Whole, by detailed balance with an ideal gas, assuming that every collision sticks with no barrier, on 15 sites a nm². It may react sooner. The adsorbate's atoms vibrate harmonically on a rigid slab, with imaginary modes and those under 50 cm⁻¹ raised to that, which understates the entropy of what is loosely bound.", "°C": [200, 300, 400], "rev-vdW-DF2_zero_point_change_on_adsorbing_eV": -0.01, "free_energy_of_adsorption_at_10_Pa_eV": {"rev-vdW-DF2": [0.36, 0.61, 0.87], "r²SCAN+rVV10": [0.38, 0.64, 0.89], "optB88-vdW": [0.21, 0.46, 0.71]}, "log10_rate_constant_per_s": {"rev-vdW-DF2": [7.5, 9.1, 10.1], "r²SCAN+rVV10": [7.8, 9.3, 10.3], "optB88-vdW": [5.9, 7.8, 9.0], "range": [1.9, 1.5, 1.3]}, "unbound_at_this_structure_or_too_weakly_bound_for_a_rate_in": ["RPBE"]}, "in_rev-vdW-DF2": {"bonded": "Cl to 1 Al (×2)", "bonds_to_the_slab_Å": {"Cl12–Al(s)": [2.45], "Cl13–Al(s)": [2.45]}, "own_bonds_Å": {"Ti1–C2": 2.37, "Ti1–C4": 2.32, "C2–C4": 1.42, "Ti1–C6": 2.31, "C4–C6": 1.42, "Ti1–C8": 2.34, "C6–C8": 1.42, "Ti1–C10": 2.38, "C2–C10": 1.41, "C8–C10": 1.42, "Ti1–Cl12": 2.38, "Ti1–Cl13": 2.37, "Ti1–Cl14": 2.26}, "bader_charge_e": -0.85, "bader_charges_e": {"Ti1": 1.69, "C2": -0.13, "C4": -0.15, "C6": -0.14, "C8": -0.15, "C10": -0.12, "Cl12": -0.76, "Cl13": -0.76, "Cl14": -0.64}, "work_function_eV": {"clean": 4.29, "with_it": 3.76}, "moment_of_the_cell_μB": 0.59, "largest_move_of_a_slab_atom_Å": 0.13, "wavenumbers_cm-1": "19 27 40 43 46 68 74 96 100 132 164 173 244 255 278 336 354 407 594 596 788 789 812 827 830 882 900 1005 1009 1055 1058 1122 1252 1354 1361 1424 1428 3136 3137 3148 3155 3162", "poses_and_their_eV_above_it_on_the_structures_mesh": [["Cl to 1 Al (×2)", 0.0], ["Cl to 1 Al (×2)", 0.05]], "structure_Å": "Ti1 0.00 0.00 3.80; C2 -1.49 -0.52 5.57; H3 -2.44 -1.01 5.34; C4 -0.25 -1.17 5.79; H5 -0.08 -2.25 5.79; C6 0.74 -0.17 5.98; H7 1.80 -0.33 6.15; C8 0.11 1.10 5.86; H9 0.59 2.07 5.92; C10 -1.27 0.88 5.62; H11 -2.02 1.64 5.44; Cl12 -1.02 1.75 2.56; Cl13 -1.12 -1.68 2.56; Cl14 2.13 -0.08 3.05; Al(s) -1.12 1.46 0.13; Al(s) -1.13 -1.38 0.13"}, "doubts": ["Some of these results are doubtful; see the notes after them."], "notes_on_the_results": {"doubts": ["It has a moment, but r²SCAN+rVV10 would make the whole slab a magnet. So that method ran without spin, and its energy includes rev-vdW-DF2's change with spin, of -0.10 eV.", "It has a moment in RPBE that differs from rev-vdW-DF2's by over 2 μB, so that energy may include the slab's own magnetism."]}, "run_times": ["a search for a fragment's poses with the learned potential PET-MAD (98 atoms): 738 s on 16 vCPUs (AMD EPYC).", "relaxations with a learned potential, and not DFT (98 atoms): 18 s on one shared H100.", "rev-vdW-DF2 relaxation of a slab, 6 runs (84 to 98 atoms): 24 to 2,685 s each on 16 vCPUs (AMD EPYC, Intel Xeon).", "rev-vdW-DF2 single point on a slab, with a search for lower electronic states, 4 runs (84 to 98 atoms): 22 to 315 s each on 16 vCPUs (AMD EPYC, Intel Xeon).", "r²SCAN+rVV10 single point on a slab, with a search for lower electronic states, 2 runs (84 to 98 atoms): 122 to 254 s each on 16 vCPUs (AMD EPYC, Intel Xeon).", "optB88-vdW single point on a slab, with a search for lower electronic states, 2 runs (84 to 98 atoms): 37 to 458 s each on 16 vCPUs (AMD EPYC).", "RPBE single point on a slab, with a search for lower electronic states, 2 runs (84 to 98 atoms): 27 to 500 s each on 16 vCPUs (AMD EPYC).", "rev-vdW-DF2 force constants of an adsorbate by finite differences in the DFT code, 3 runs (98 atoms): 752 to 4,700 s each on 16 vCPUs (AMD EPYC, Intel Xeon)."]}